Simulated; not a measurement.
{"formula": "Mg2FeRuGe2", "space_group": "Ibam", "property": "Mössbauer parameters", "of": {"nucleus": "99Ru"}, "method": {"name": "r²SCAN", "program": "dft", "known_error": "In our tests its isomer shifts missed 11 measured ones by 0.06 mm/s on average, of a range of 1.9."}, "notes": ["The parameters are for atoms at rest. Velocities are for the γ ray of 89.4 keV. The coupling is eQVzz, for the excited level's tabulated quadrupole moment Q of +231 mb (Stone, IAEA, INDC(NDS)-0833, 2021).", "The hyperfine field rests on the calculated magnetic order, leaves out its orbital and dipolar parts, which can be as large, and isn't given as a value. In our tests on two oxides, with parallel spins, it was 0.9 and 2.9 times the measured one.", "The isomer shift is against Ru metal, from the density at the nucleus by a straight line that is fitted to the measured shifts of 11 sites. Four of those are complex ions, which we calculated in salts of our own choice. We haven't compared this nucleus's calculated couplings with measured ones.", "The gradients are those of the magnetic state, whose order, uneven filling of the orbitals or slight distortion can give a site a gradient or an asymmetry that the structure's symmetry forbids.", "Where the asymmetry is near 1, the signs and Vzz's axis say little.", "The remaining notes are on the crystal's structure and ground state.", "r²SCAN puts the magnetic metals Cr, Fe and Co too low in energy beside many of their compounds, so one that has been made can seem unstable, most of all where that element is among its competing phases.", "r²SCAN can give a metal moments that are too large, or that the real one lacks, and can choose the wrong order."], "caution": "The crystal's structure or ground state is in some doubt; see the notes after the results.", "values": {"sites": {"Ru": {"isomer_shift_mm_per_s": -0.43, "quadrupole_coupling_mm_per_s": 0.42, "Vzz_1e21_V_per_m2": 5.36, "asymmetry": 0.9, "Vzz_axis": "along b", "contact_hyperfine_field_T": null}}}, "structure": {"cell": {"a": 5.492, "b": 12.565, "c": 5.798}, "sites": [["Mg", "8j", 0.2476, 0.3381, 0], ["Fe", "4a", 0, 0, 0.25], ["Ru", "4b", 0.5, 0, 0.25], ["Ge", "8j", 0.2495, 0.1184, 0]], "relaxed_in": "r²SCAN", "starting_structure": "a calculated one from the Alexandria database"}, "ground_state": {"method": "r²SCAN", "program": "dft", "energy_above_hull_meV_per_atom": 45, "magnetic_order": "antiferromagnetic"}, "notes_on_the_results": {"notes": ["At Ru the calculation gives a contact hyperfine field of size 19.7 T.", "By Löwdin's projections, Ru's d orbitals hold 7.66 electrons, and dxy + dx²−y² − (dxz + dyz)/2 − dz² is −0.11, with z along the axis of Vzz. These counts move charge from anions to cations, so they compare only between sites with like neighbours, and to about 0.03 electron. A positive imbalance makes Vzz more positive, but uneven p orbitals, which aren't counted, often outweigh it.", "The remaining notes are on the crystal's structure and ground state.", "Against the structure on which the magnetic orders were first compared, the lowest one's relaxation strains the crystal by up to 1.3% and shifts atoms by up to 0.04 Å."]}, "run_times": {"this_property": ["r²SCAN single point with electric field gradients, 2 runs (12 atoms, spin-polarised): 88 s (480 k-points) and 2.1 min (972 k-points) on 16 vCPUs (AMD EPYC).", "r²SCAN single point (12 atoms, 480 k-points, spin-polarised): 99 s on 16 vCPUs (AMD EPYC).", "Together these used 84 vCPU-minutes."]}}